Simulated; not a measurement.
{"formula": "Co4SnSe8", "space_group": "F-43m", "property": "band gap under pressure", "method": {"name": "r²SCAN, from cells of slightly less and more volume with the shape and atoms relaxed, at 0 K", "program": "dft", "known_error": "In our tests of r²SCAN on nine mostly stiff crystals without moments, the gap's dE/d ln V was on average 1.0 eV from the measured one and its dE/dP 7 meV per GPa, though a soft crystal's error per GPa can be many times that."}, "notes": ["The slopes leave out spin–orbit coupling, which can change them.", "The remaining notes are on the crystal's structure and ground state.", "With spin–orbit coupling a gap in r²SCAN is usually too narrow, so it needn't be nearer the real one than the gap without."], "caution": "Some of these results are doubtful; see the notes after them.", "values": {"gap_slope_with_pressure_meV_per_GPa": null, "gap_slope_with_log_volume_eV": null, "least_direct_gap_slope_with_log_volume_eV": -1.55, "hydrostatic_bulk_modulus_GPa": 67.6}, "structure": {"cell": {"a": 10.283}, "sites": [["Co", "16e", 0.3809, 0.3809, 0.3809], ["Sn", "4a", 0, 0, 0], ["Se", "16e", 0.1432, 0.1432, 0.1432], ["Se", "16e", 0.6081, 0.6081, 0.6081]], "relaxed_in": "r²SCAN", "starting_structure": "a calculated one from the Alexandria database"}, "ground_state": {"method": "r²SCAN", "program": "dft", "energy_above_hull_meV_per_atom": 32, "band_gap_eV": 0.51, "band_gap_with_spin_orbit_eV": 0.41, "magnetic_order": "none"}, "notes_on_the_results": {"notes": ["With 2% less and more volume (steps of 0.02 in ln V), and the shape and atoms relaxed, the pressure changes by +1.41 and −1.29 GPa, which is a bulk modulus of 67.6 GPa.", "The r²SCAN gap changes by −13 meV when squeezed and by −9 meV when stretched. Those make no single slope, as the bottom of the conduction bands moves to another k-point when stretched. The squeezed side alone gives a dE/d ln V of 0.65 eV and the stretched side −0.47, and neither counts as a result.", "The least direct gap changes by +32 meV when squeezed and by −30 meV when stretched, so its dE/d ln V is −1.55 eV and its dE/dP is 22.9 meV per GPa.", "The remaining notes are on the crystal's structure and ground state.", "At its size, the gap in r²SCAN is typically 20 to 40% too narrow, by our tests, and can be under half the real one."]}, "run_times": {"this_property": ["r²SCAN relaxation in a fixed cell, 3 runs (13 atoms, 5×5×5 k-mesh): from 14 s (2 steps) to 25 s (4 steps) on 4 vCPUs (AMD EPYC), summing to 62 s.", "r²SCAN single point with band energies, 3 runs (13 atoms, 5×5×5 k-mesh, bands at 10 k-points): 11 s each on 4 vCPUs (AMD EPYC), summing to 33 s.", "Together these used 6.3 vCPU-minutes."]}}